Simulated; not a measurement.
{"film": "amorphous In–Ga–Zn oxide (In:Ga:Zn = 3:1:2)", "defect": "one added H", "method": "Plane-wave PAW DFT in VASP 6.6.1, with the potentials In_d, Ga_d_GW, Zn, O and H, at 450 eV, in a periodic amorphous cell of about 72 metal atoms, made self-consistent at the one k-point (¼, ¼, ¼). Each run begins with a rough one in PBEsol, which in a charged cell gives a BRMIX warning, as it starts from neutral atoms. Every run is a single point at a structure that r²SCAN relaxed in our DFT code, in a cell that a learned potential had quenched. A defect's structure is a minimum from a search about one site. It needn't be the lowest there, nor its charge the stable one. The cell has one defect for about 100 O, and a uniform background cancels any charge. Its O are matched to the perfect film's by the least movement, which also names any vacant site, and a distance from the defect is from the nearest of that site and its H. r²SCAN and LAK are meta-GGAs, and HSE06 is a screened hybrid. A quadrupole coupling, as NMR sees it, is C_Q = eQV_zz/h, where V_zz is the largest principal value in size of the electric field gradient at the nucleus, with the atoms at rest and no spin. η is that tensor's asymmetry, from 0 to 1, and near 1 the sign of C_Q means little. Q is 2.85783 for ²H, −25.58 for ¹⁷O, 772 for ¹¹⁵In, 107 for ⁷¹Ga and 122 for ⁶⁷Zn, in mb (Pyykkö, Mol. Phys. 116, 1328, 2018), the last good to 8%. The cores are frozen, so their polarisation is left out. The atoms described are any H, any hydroxyl's O, the nearest metal to any H on metal and, where electrons are trapped, the nearby metal or pair of metals whose spheres gain most s electrons in r²SCAN. Beside an H, those must also match the metals that hold the electrons in our DFT code. If that leaves no O or no metal, the most changed one is added, which is that within 4 Å whose 1s level the defect moves most, up or down. In, Ga and Zn count as bonded to O within 2.65, 2.35 and 2.5 Å, and to H within 2.45, 2.2 and 2.25, and H to O within 1.3.", "film's_making": "The film is modelled by 7 cubic, periodic and stoichiometric cells of 168 atoms, with no surface and no hydrogen of their own. A learned potential cooled each from a melt, at 10 K/ps from 1,900 to 700 K, at no pressure. 1 more of this film's cells was dropped for beginning to crystallise. r²SCAN relaxed the cells to zero pressure, though a cube keeps a shear stress of about 1 GPa, and aged them: it put a vacancy (neutral, and +2) or a proton at each O, or a hydride beside each metal atom, relaxed, undid that and relaxed again, and kept any form that was over 0.04 eV lower with no O–O or metal–metal bond. A wider search can still find lower ones. A sputtered or ALD film isn't made so, and its structure may differ.", "known_errors": "Against PySCF's r²SCAN with all electrons in 11 small molecules, the gradients at In, Ga and Zn were on average 10 to 12% too small with the usual potentials, and 2 to 4% with semicore ones, which free the next s and p shells. With either they were about 4% too small at O, and 3% too large at H. In four cells of amorphous InGaZnO₄, semicore potentials raised In's by 10%, Ga's by 9% and Zn's by 4%. No value here is corrected for that. In five defects' cells with the usual potentials, a cutoff of 600 eV or four k-points moved an element's in r²SCAN by under 1% on average. No larger cell was tried, and no second code has repeated a film.", "lab_check": "Against seven measured couplings of Zn, Ga and O in crystalline oxides and hydroxides, r²SCAN's median miss was 20%, which misses our bar of 15%, LAK's 20% and HSE06's 18%. r²SCAN's were 20 to 26% too small at three Ga, 43% at the one Zn, and up to 17% too large at three O. With semicore potentials, which we tried afterwards, its median miss was 18%. We found none at In or H, or in a film.", "series": "Quadrupole couplings: added H atoms in amorphous In–Ga–Zn oxide (In:Ga:Zn = 3:1:2)", "cell": {"name": "cell 6, site 99", "atoms_with_no_defect": "In36 Ga12 Zn24 O96", "side_Å": 12.86, "film's_density_g/cm³": 6.19}, "charge": "−1", "hydrogen_is": "H on metal", "atoms_within_4_Å_of_the_defect_or_described_below,_by_their_numbers_in_this_cell,_xyz_in_Å": "H 168: 0.00 0.00 0.00; In 0: 0.80 -0.20 -1.53; O 157: 1.32 1.65 1.07; Zn 60: 2.14 -0.14 1.14; Zn 53: -0.75 1.63 1.66; Zn 51: -0.61 -1.77 1.62; O 136: -1.25 -0.89 -2.11; O 106: -2.17 1.60 -0.06; O 126: -0.55 -0.16 2.64; O 107: 1.34 -1.91 1.39; In 28: -2.70 -0.39 -0.59; O 99: -1.91 -2.23 0.25; O 110: 2.91 -0.13 -0.68; O 109: 1.11 -2.43 -1.55; In 30: -1.00 -3.02 -1.48; O 161: 1.24 0.85 -3.22; In 4: 1.14 3.40 -0.11; Ga 38: 2.05 -3.04 0.05; O 115: -0.38 3.51 1.31; O 85: -0.21 3.46 -1.77; Zn 56: -2.15 3.13 -1.19", "about_this_form": ["This form came from a search for H on metal, which usually isn't the lowest at this charge: in r²SCAN a hydroxyl beside a metal–metal bond is often lower."], "nuclei": [{"nucleus": "²H of atom 168", "is": "an H on metal", "neighbours_(and_how_many_O_each_metal_has)": "In at 1.74 Å (4 O); nearest O at 2.37 and 2.60 Å", "C_Q_MHz": {"r²SCAN": 0.058, "LAK": 0.06, "HSE06": 0.059}, "η": {"r²SCAN": 0.1, "LAK": 0.11, "HSE06": 0.09}}, {"nucleus": "¹⁷O of atom 115", "is": "the most changed O within 4 Å", "neighbours_(and_how_many_O_each_metal_has)": "Zn at 1.94 Å (5 O), In at 2.00 Å (5 O), In at 2.08 Å (5 O)", "from_the_defect_Å": 3.76, "in_the_perfect_film": "Zn at 1.99 Å (5 O), In at 2.07 Å (5 O), In at 2.07 Å (5 O)", "moved_from_there_Å": 0.35, "in_the_perfect_film_in_r²SCAN": {"C_Q_MHz": -4.46, "η": 0.82}, "C_Q_MHz": {"r²SCAN": 3.96, "LAK": 3.64, "HSE06": 4.22}, "η": {"r²SCAN": 0.88, "LAK": 0.93, "HSE06": 0.87}}, {"nucleus": "¹¹⁵In of atom 0", "is": "the nearest metal to an H on metal", "neighbours": "O at 2.03, 2.24, 2.25 and 2.28 Å; H at 1.74 Å; nearest metal Zn at 2.99 Å", "from_the_defect_Å": 1.74, "in_the_perfect_film": "O at 2.04, 2.09, 2.16, 2.26 and 2.26 Å; nearest metal Zn at 2.90 Å", "moved_from_there_Å": 0.08, "in_the_perfect_film_in_r²SCAN": {"C_Q_MHz": 163, "η": 0.69}, "C_Q_MHz": {"r²SCAN": -418, "LAK": -417, "HSE06": -439}, "η": {"r²SCAN": 0.36, "LAK": 0.35, "HSE06": 0.35}}], "other_atoms_within_4_Å": {"columns": "the atom (and its neighbours), its distance from the defect in Å, C_Q in MHz in the perfect film in r²SCAN, the same here in r²SCAN, LAK and HSE06, and η here in r²SCAN", "rows": ["O 157 (In2Zn2) 2.37 -2.88 2.45 2.31 2.63 0.97", "Zn 60 (4 O) 2.43 -20.0 26.4 26.8 26.6 0.11", "Zn 53 (5 O) 2.45 13.8 27.2 27.9 27.3 0.73", "Zn 51 (4 O) 2.48 18.6 21.7 22.1 22.2 0.77", "O 136 (In3Zn) 2.60 2.45 -1.28 -1.15 -1.32 0.56", "O 106 (InZn3) 2.69 4.33 4.06 3.94 4.15 0.74", "O 126 (In2Zn2) 2.70 -2.27 -2.32 -2.25 -2.37 0.82", "O 107 (GaZn3) 2.72 -1.93 -1.89 -1.82 -1.93 0.58", "In 28 (5 O) 2.79 212 215 212 227 0.70", "O 99 (In2Zn2) 2.94 1.52 1.41 1.33 1.53 0.36", "O 110 (In2Zn2) 3.00 -1.79 -1.91 -1.80 -2.11 0.66", "O 109 (In2GaZn) 3.09 -2.08 -2.40 -2.33 -2.38 0.74", "In 30 (5 O) 3.51 218 245 242 259 0.41", "O 161 (In3) 3.55 6.08 6.31 5.87 6.62 0.44", "In 4 (5 O) 3.59 -330 -248 -246 -263 0.66", "Ga 38 (5 O) 3.66 9.4 9.6 9.6 9.9 0.91", "O 85 (In3Zn) 3.89 1.24 1.18 1.00 1.39 0.80", "Zn 56 (4 O) 3.98 -24.2 -24.1 -24.5 -25.4 0.38"]}, "run_times": ["r²SCAN ground state, with core levels and field gradients, in VASP, 2 runs (168 to 169 atoms): 761 to 914 s each on 16 vCPUs (AMD EPYC, Intel Xeon).", "LAK ground state, with core levels and field gradients, in VASP (169 atoms): 525 s on 16 vCPUs (AMD EPYC).", "HSE06 ground state, with core levels and field gradients, in VASP (169 atoms): 2,963 s on 16 vCPUs (AMD EPYC)."]}